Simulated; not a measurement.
{"formula": "BaCaAuSb", "space_group": "F-43m", "property": "relaxed structure and formation energy", "method": {"name": "r²SCAN+rVV10", "program": "our DFT code", "known_error": "On compounds with a large volume per atom in our tests, it missed measured formation enthalpies by 0.06 eV per atom and volumes by 1.7% on average. Its competing phases and elements may have used one too. Put on one zero, their energies agreed within 0.13 meV per atom in nine of ten, but about one magnetic run in fifty ended in another state."}, "notes": ["A learned potential took the relaxation's first steps, and DFT finished it. No distortion of lower symmetry was looked for, except any that an order of spins or orbitals brings, so the crystal may be unstable against one.", "The values with spin–orbit coupling rest on a further run, with no atom moved. All the others leave it out. In our tests on six compounds, our DFT code and VASP differed by 0.01 eV per atom on average in the coupling's effect on the formation energy.", "The hull is built from a list of measured and predicted phases of these elements, in the same method. Most of those were relaxed by a learned potential and then loosely by DFT, which in a few left the potential's cell as it was.", "In our tests the cohesive energies of 22 transition metals missed by 0.4 eV per atom on average, and a compound carries its elements' errors in proportion.", "The formation energy is relative to bcc Ba, fcc Ca, fcc Au and rhombohedral Sb.", "Our list of phases has no other structure of this formula, so none was compared.", "Without spin–orbit coupling, a narrow gap in r²SCAN+rVV10 of a compound of Sb, Te, Hg or Tl can be too wide as well as too narrow."], "values": {"formation_energy_eV_per_atom": -1.003, "energy_above_hull_meV_per_atom": 87, "cohesive_energy_eV_per_atom": 3.76, "band_gap_eV": 0.74, "gap_is_direct": false, "least_direct_gap_eV": 1.15, "density_g_per_cm3": 6.79, "volume_Å3_per_atom": 30.35, "magnetic_order": "none", "formation_energy_with_spin_orbit_eV_per_atom": -0.984, "band_gap_with_spin_orbit_eV": 0.69, "least_direct_gap_with_spin_orbit_eV": 0.85, "dimensions_of_bonding": 3, "is_polar": false, "nearest_neighbours_Å": {"Ba–Au": 3.4, "Ba–Sb": 3.4, "Ca–Au": 3.4}, "neighbours": {"Ba": "4 Sb at 3.40 Å, 4 Au at 3.40 Å and 6 Ca at 3.93 Å", "Ca": "4 Au at 3.40 Å, 4 Sb at 3.40 Å and 6 Ba at 3.93 Å", "Au": "4 Ba at 3.40 Å and 4 Ca at 3.40 Å", "Sb": "4 Ba at 3.40 Å and 4 Ca at 3.40 Å"}, "shortest_distances_of_other_pairs_Å": {"Au–Sb": 3.93}, "lowest_mixture_of_other_formulas": [{"formula": "BaCa2Sb2", "space_group": "P-3m1", "share_of_atoms": 0.625, "formation_energy_eV_per_atom": -1.281, "structure_is_by_analogy": true}, {"formula": "BaAu2", "space_group": "P6/mmm", "share_of_atoms": 0.375, "formation_energy_eV_per_atom": -0.771, "structure_is_from": "the Materials Project"}], "energy_above_that_mixture_meV_per_atom": 87}, "structure": {"cell": {"a": 7.86}, "sites": [["Ba", "4a", 0, 0, 0], ["Ca", "4b", 0.5, 0.5, 0.5], ["Au", "4c", 0.25, 0.25, 0.25], ["Sb", "4d", 0.75, 0.75, 0.75]], "relaxed_in": "r²SCAN+rVV10", "before_relaxation": {"source": "a calculated one from the Alexandria database", "space_group": "F-43m", "cell": {"a": 7.957}, "sites": [["Ba", "4a", 0, 0, 0], ["Ca", "4b", 0.5, 0.5, 0.5], ["Au", "4c", 0.25, 0.25, 0.25], ["Sb", "4d", 0.75, 0.75, 0.75]]}}, "notes_on_the_results": {"notes": ["No moments survive from a start with parallel spins.", "The band gap is indirect, from L to a point near k = (0.4, 0, 0). The least direct gap lies at L. Here k is in the reciprocal axes of the conventional cell."]}, "run_times": {"relaxation_and_ground_state": ["The learned potential PET-MAD, first guess at the structure, which DFT may not use (4 atoms): 16 s on 4 vCPUs (AMD EPYC).", "Our DFT code, r²SCAN+rVV10 single point, 4 runs (4 atoms): from 6 s (5×5×5 k-mesh) to 13 s (8×8×8 k-mesh) on 4 vCPUs (AMD EPYC), summing to 33 s.", "Our DFT code, r²SCAN+rVV10 relaxation (4 atoms, 6×6×6 k-mesh, 4 steps): 9 s on 4 vCPUs (AMD EPYC).", "Our DFT code, r²SCAN+rVV10 single point with band energies, 6 runs (4 atoms, 6×6×6 k-mesh): from 7 s (bands at 4 k-points) to 13 s (bands at 20 k-points) on 4 vCPUs (AMD EPYC), summing to 63 s.", "Our DFT code, r²SCAN+rVV10+SOC single point with band energies (4 atoms, 5×5×5 k-mesh, bands at 10 k-points): 12 s on 4 vCPUs (AMD EPYC).", "Together these used 8.9 vCPU-minutes."]}}